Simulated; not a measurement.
{"material": "amorphous Hf₅₉Zr₄₁ oxide", "nominal_atomic_percent": {"Hf": 19.67, "O": 66.67, "Zr": 13.67}, "how_its_cells_were_made": "The learned potential PET-MAD-S 1.6 cooled 6 melts of about 102 atoms (starting temperature 3900 to 4400 K) at 86 to 97 K/ps, with its pressure corrected to DFT's, to 45% of their starting temperature, and then to 300 K in a few ps. VASP, in r²SCAN+rVV10 without spin, then relaxed each glass's atoms and volume at 0 K. Springs kept the hot anions from pairing. So fast a quench leaves more disorder than a real glass has, and the composition may really crystallise or unmix.", "cells": 6, "density": {"method": "The volume that VASP's r²SCAN+rVV10 gave after the learned potential's quench.", "known_error": "It was 4% from the measured density (root mean square) in 45 oxide glasses and dense films.", "g_per_cm3": 7.83}, "thermal_conductivity": {"method": "Calculated by the harmonic theory of Allen and Feldman, in r²SCAN+rVV10 without spin, by our plane-wave PAW DFT code. That relaxed each cell's atoms again at its volume, to 0.003 eV/Å, and found its force constants by perturbation theory, at 500 eV and Γ. They were interpolated to 4×4×4 wavevectors, with the long-ranged forces of the Born charges. A mode's diffusivity sums its couplings to the others by the heat flux, and we gave that sum's delta function a Gaussian's standard deviation of 1.1 meV, which is four spacings of the lower half of the modes. The modes have Bose–Einstein statistics, and the structure is frozen at every temperature. Anharmonicity, the long free paths of sound waves, any electrons' heat and a film's interfaces are left out.", "known_error": "It usually reads low, and it failed its check on films. For about 55 bulk oxide glasses at room temperature, it gave a median 0.8 of the measured value, and 0.65 to 1.1 for eight in ten. About a quarter of those were measured as diffusivities, which we multiplied by our own heat capacities. For 19 oxide and nitride films the median was 0.8 too, but that range was 0.5 to 1.6, and it predicted the changes between one laboratory's films no better than assuming none. In–Zn and In–Ga–Zn oxides read 0.45 to 0.75, and no oxide of Hf or Zr could be checked. Other temperatures are nearly unchecked, and the cold values can be much lower still, as Si₃N₄'s was at 100 K.", "numerical_tests": "In tests on three to fourteen oxide cells each, other k-points, a higher cutoff or HSE06 moved the value at 300 K by under 2%. Twice the atoms moved Al₂O₃'s by 2%, and SiO₂'s by −1 ± 8%. VASP's force constants, with our own sum, agreed within 3% in two cells.", "cautions": ["Some of these results are doubtful; see the notes after them."], "at_300_k_w_per_m_k": 0.896, "its_standard_error_over_the_cells": 0.01, "by_cell_at_300_k_w_per_m_k": {"1": 0.84, "2": 0.915, "3": 0.877, "4": 0.94, "5": 0.895, "6": 0.909}, "thermal_diffusivity_at_300_k_mm2_per_s": 0.353, "by_temperature_w_per_m_k": {"100 K": 0.425, "150 K": 0.6, "200 K": 0.733, "250 K": 0.828, "300 K": 0.896, "400 K": 0.981, "500 K": 1.03, "600 K": 1.06}, "notes_on_the_results": {"cautions": ["In cell 3, some interpolated modes away from Γ are imaginary, and are left out."]}}, "minimum_thermal_conductivity": {"method": "Cahill and Pohl's formula, for comparison, with the speeds of sound from Voigt's averages of VASP's r²SCAN+rVV10 elastic constants. For those a learned potential proposed how the ions follow a strain.", "known_error": "For about 75 oxides and nitrides, the value at 300 K was a median 1.0 times the measured one, and 0.7 to 1.6 for eight in ten. Such cells' Young's moduli average about a fifth under the measured ones, so the speeds are probably a tenth low.", "longitudinal_and_transverse_speeds_km_per_s": [5.2, 2.69], "at_300_k_w_per_m_k": 0.97, "at_high_temperature_w_per_m_k": 1.1}, "thermodynamics": {"method": "Our harmonic sums over the same r²SCAN+rVV10 modes of our DFT code, at constant volume.", "known_error": "They weren't checked against measurements. They leave out anharmonicity, expansion, the glass transition and the configurational entropy.", "heat_capacity_j_per_g_k": {"100 K": 0.131, "150 K": 0.2, "200 K": 0.255, "250 K": 0.295, "300 K": 0.324, "400 K": 0.361, "500 K": 0.382, "600 K": 0.395}, "vibrational_entropy_at_300_k_j_per_k_and_mole_of_atoms": 19.6, "zero_point_energy_mev_per_atom": 67.9}, "vibrations": {"method": "Our sums over the same harmonic r²SCAN+rVV10 modes and Allen–Feldman diffusivities of our DFT code, with the cells pooled. A participation ratio is 1 where all atoms share a mode's energy equally.", "known_error": "They weren't checked against measurements. In four cells of various glasses, VASP's wavenumbers agreed within about 5 cm⁻¹ (root mean square). So small a cell describes the lowest band poorly, and overstates a localised mode's participation ratio.", "columns": ["per cent of the modes", "their mean diffusivity in mm²/s", "per cent of the conductivity at 300 K", "their mean participation ratio at Γ", "per cent of the infrared intensity at Γ, by the Born charges of every cell"], "by_wavenumber_per_cm": {"0 to 50": [1.4, 0.996, 5.1, 0.18, 0.2], "50 to 100": [6.9, 0.507, 13.0, 0.22, 0.6], "100 to 150": [9.8, 0.404, 14.4, 0.27, 1.4], "150 to 200": [8.9, 0.37, 11.6, 0.34, 3.4], "200 to 250": [8.3, 0.31, 8.8, 0.37, 6.2], "250 to 300": [8.1, 0.293, 7.7, 0.38, 11.7], "300 to 350": [7.4, 0.305, 6.9, 0.38, 14.9], "350 to 400": [7.1, 0.332, 6.7, 0.37, 15.6], "400 to 450": [7.5, 0.328, 6.6, 0.36, 14.3], "450 to 500": [7.1, 0.307, 5.4, 0.35, 10.0], "500 to 550": [6.6, 0.29, 4.3, 0.32, 7.3], "550 to 600": [5.7, 0.282, 3.3, 0.29, 5.3], "600 to 650": [3.9, 0.288, 2.1, 0.27, 3.1], "650 to 700": [3.4, 0.306, 1.7, 0.3, 1.8], "700 to 750": [3.5, 0.281, 1.5, 0.24, 1.8], "750 to 800": [2.9, 0.182, 0.7, 0.17, 1.4], "800 to 850": [1.2, 0.101, 0.1, 0.08, 0.8], "850 to 900": [0.2, 0.073, 0.0, 0.03, 0.4]}}, "dielectric_response": {"method": "Perturbation theory in r²SCAN+rVV10 by our DFT code, on a shifted 2×2×2 mesh, with the ions' part from the harmonic modes at Γ. One soft mode can dominate that part in a cell, so these are medians over every cell.", "known_error": "These weren't themselves checked against measurements. In 356 oxide cells both constants were a median 2% above those of a method in VASP, whose static constant erred by about 25% against measured oxides. That one was 1.6 to 1.8 times too high for five of nine films with much La or Zr, and only 0.4 to 0.6 of the four highest measured constants, those of Nb₂O₅, SrTa₂O₆, LaLuO₃ and a bismuth borate.", "electronic_dielectric_constant": 4.54, "static_dielectric_constant": 21.2, "mean_born_charges_e": {"Hf": 5.07, "O": -2.54, "Zr": 5.09}}, "run_times": ["r²SCAN+rVV10 relaxation, perturbation theory with a field and Allen–Feldman sums in our DFT code, 6 runs (99 to 102 atoms): 741 to 1,069 s each on 16 vCPUs (AMD EPYC)."]}